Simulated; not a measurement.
{"formula": "HfF4·3H2O", "space_group": "P2_1/c", "property": "electric field gradients and quadrupole couplings", "method": {"name": "r²SCAN+rVV10", "program": "dft", "known_error": "In our tests on 74 crystals, 83 quadrupole couplings of various elements lay typically 10% from the measured ones, and within 25% four times in five, though small ones can be far off."}, "notes": ["The gradients are for atoms at rest. Vzz is the tensor's principal value of largest size. A coupling is the size of eQVzz/h, for the isotope's tabulated quadrupole moment Q (Stone, IAEA, INDC(NDS)-0833, 2021). A site's number counts its element's sites in the structure's order.", "Spin–orbit coupling is left out, which can move the gradients at and beside Hf. In our tests it moved some heavy elements' by next to nothing, and Bi's in Bi₂Se₃ by over half.", "Our tests had no ²H. Where water or a CH₃, NH₃ or NH₄ group turns, a measured coupling is an average, and can be far smaller.", "The remaining notes are on the crystal's structure and ground state.", "The gap in r²SCAN+rVV10 is typically 20 to 30% too narrow, by our tests."], "caution": "Some of these results are doubtful; see the notes after them.", "structure": {"cell": {"a": 6.721, "b": 10.139, "c": 7.65, "beta": 103.99}, "sites": [["Hf", "4e", 0.2409, 0.0422, 0.4631], ["O", "4e", 0.262, 0.6319, 0.4433], ["O", "4e", 0.2479, 0.6289, 0.7912], ["O", "4e", 0.2905, 0.2463, 0.9893], ["H", "4e", 0.1152, 0.6175, 0.3911], ["H", "4e", 0.2328, 0.1959, 0.0751], ["H", "4e", 0.2683, 0.627, 0.6676], ["H", "4e", 0.2706, 0.7188, 0.8428], ["H", "4e", 0.2825, 0.1907, 0.882], ["H", "4e", 0.326, 0.5659, 0.3826], ["F", "4e", 0.0645, 0.607, 0.048], ["F", "4e", 0.1339, 0.1059, 0.2037], ["F", "4e", 0.2721, 0.0875, 0.7271], ["F", "4e", 0.482, 0.5794, 0.1123]], "relaxed_in": "r²SCAN+rVV10", "starting_structure": "a calculated one from the Materials Project"}, "values": {"sites": {"Hf": {"Vzz_1e21_V_per_m2": 17.3, "asymmetry": 0.86, "isotope": "177Hf", "quadrupole_coupling_size_MHz": 1411, "highest_NQR_line_MHz": 278}, "O1": {"Vzz_1e21_V_per_m2": -12.3, "asymmetry": 0.91, "Vzz_axis": "at 90° to the line to its nearest atom, an H", "isotope": "17O", "quadrupole_coupling_size_MHz": 7.62, "highest_NQR_line_MHz": 2.05}, "O2": {"Vzz_1e21_V_per_m2": -13.6, "asymmetry": 0.57, "Vzz_axis": "at 88° to the line to its nearest atom, an H", "isotope": "17O", "quadrupole_coupling_size_MHz": 8.41, "highest_NQR_line_MHz": 2.39}, "O3": {"Vzz_1e21_V_per_m2": -13.1, "asymmetry": 0.59, "Vzz_axis": "at 84° to the line to its nearest atom, an H", "isotope": "17O", "quadrupole_coupling_size_MHz": 8.12, "highest_NQR_line_MHz": 2.3}, "H1": {"Vzz_1e21_V_per_m2": 3.37, "asymmetry": 0.12, "isotope": "2H", "quadrupole_coupling_size_MHz": 0.233, "highest_NQR_line_MHz": 0.182}, "H2": {"Vzz_1e21_V_per_m2": 3.25, "asymmetry": 0.14, "isotope": "2H", "quadrupole_coupling_size_MHz": 0.225, "highest_NQR_line_MHz": 0.176}, "H3": {"Vzz_1e21_V_per_m2": 3.07, "asymmetry": 0.13, "isotope": "2H", "quadrupole_coupling_size_MHz": 0.212, "highest_NQR_line_MHz": 0.166}, "H4": {"Vzz_1e21_V_per_m2": 3.0, "asymmetry": 0.15, "isotope": "2H", "quadrupole_coupling_size_MHz": 0.207, "highest_NQR_line_MHz": 0.163}, "H5": {"Vzz_1e21_V_per_m2": 3.13, "asymmetry": 0.15, "isotope": "2H", "quadrupole_coupling_size_MHz": 0.216, "highest_NQR_line_MHz": 0.17}, "H6": {"Vzz_1e21_V_per_m2": 3.95, "asymmetry": 0.08, "isotope": "2H", "quadrupole_coupling_size_MHz": 0.273, "highest_NQR_line_MHz": 0.211}, "F1": {"Vzz_1e21_V_per_m2": 6.32, "asymmetry": 0.71}, "F2": {"Vzz_1e21_V_per_m2": 5.96, "asymmetry": 0.9}, "F3": {"Vzz_1e21_V_per_m2": 6.85, "asymmetry": 0.09}, "F4": {"Vzz_1e21_V_per_m2": 6.11, "asymmetry": 0.96}}}, "ground_state": {"method": "r²SCAN+rVV10", "program": "dft", "energy_above_hull_meV_per_atom": 0, "magnetic_order": "none"}, "notes_on_the_results": {"notes": ["By Löwdin's projections, O1's p orbital along the axis of Vzz holds 1.88 electrons, and the two across it 1.57 each on average; O2's p orbital along the axis of Vzz holds 1.92 electrons, and the two across it 1.57 each on average; O3's p orbital along the axis of Vzz holds 1.91 electrons, and the two across it 1.57 each on average. These counts move charge from anions to cations, so they compare only between sites with like neighbours, and to about 0.03 electron. In our tests such counts followed large changes of a gradient, but not always those of about 10%.", "Where the asymmetry is near 1, Vzz's sign and axis say little."]}, "run_times": {"this_property": ["r²SCAN+rVV10 single point with electric field gradients (56 atoms, 90 k-points): 29 s on 16 vCPUs (AMD EPYC).", "r²SCAN+rVV10 single point (56 atoms, 90 k-points): 37 s on 16 vCPUs (AMD EPYC).", "Together these used 18 vCPU-minutes."]}}